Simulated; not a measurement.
{"formula": "Sr2Ge3O8", "space_group": "C2/m", "property": "quasiparticle band gap", "method": {"name": "G₀W₀ from r²SCAN, without phonons or spin–orbit coupling, but for the values that name the coupling", "program": "dft", "known_error": "In our tests on 25 oxides such as SnO₂, CaO and LaAlO₃, G₀W₀ from r²SCAN missed 12 measured band gaps by 0.4 eV on average, either way, and lay 0.3 above 13 edges of absorption."}, "notes": ["For the gap with spin–orbit coupling, each band edge is moved as the coupling moves it in r²SCAN.", "Excitons absorb light below this gap: by some tens of meV in a covalent semiconductor, by up to several tenths of an eV in an oxide, and by 1 to 4 eV where molecular ions or separate groups, such as NO₂⁻ or VO₄³⁻, hold them.", "The DFT code gives the quasiparticle levels, and our own scripts extrapolate them in plane waves and k-points and interpolate them onto a denser mesh of k-points.", "Coordinates of k are in the reciprocal axes of the conventional cell."], "values": {"band_gap_eV": 5.43, "gap_type": "indirect", "valence_top_at": "zone-boundary point k = (1, 0, −0.5)", "conduction_bottom_at": "Γ", "least_direct_gap_eV": 5.79, "least_direct_gap_at": "Γ", "numerical_error_eV": 0.08, "quasiparticle_weight_at_valence_top": 0.78, "quasiparticle_weight_at_conduction_bottom": 0.85, "gap_between_the_same_states_in_r²SCAN_eV": 3.51, "gap_between_the_same_states_with_bare_exchange_eV": 13.1, "band_gap_with_spin_orbit_eV": 5.43, "least_direct_gap_with_spin_orbit_eV": 5.79}, "structure": {"cell": {"a": 11.768, "b": 5.973, "c": 4.969, "beta": 109.83}, "sites": [["Sr", "4i", 0.2778, 0, 0.8312], ["Ge", "2a", 0, 0, 0], ["Ge", "4h", 0, 0.2639, 0.5], ["O", "4i", 0.0936, 0, 0.3969], ["O", "4i", 0.3983, 0, 0.5256], ["O", "8j", 0.0904, 0.218, 0.8828]], "relaxed_in": "r²SCAN", "starting_structure": "a calculated one from the Alexandria database"}, "ground_state": {"method": "r²SCAN", "program": "dft", "energy_above_hull_meV_per_atom": 51, "band_gap_eV": 3.51, "magnetic_order": "none"}, "notes_on_the_results": {"notes": ["On 48 k-points, with the screening and the empty bands cut off at 100 eV, G₀W₀'s gap is an unconverged 5.00 eV. Extrapolating the mesh, from 16 and 48 points, changes that by −0.02 eV. Extrapolating the basis, by runs with harder PAW files and cutoffs of up to 260 eV on a coarser mesh, and by a remainder that is fitted to higher cutoffs in small cells, changes it by +0.45 eV. The numerical error is about ±0.08 eV, mostly from the basis.", "Spin–orbit coupling changes r²SCAN's gap by under 0.02 eV."]}, "run_times": {"this_property": ["G₀W₀@r²SCAN quasiparticle energies with their ground state, 4 runs (13 atoms): from 11 s (6 k-points, 428 bands, 100 eV screening cutoff) to 38 s (6 k-points, 846 bands, 165 eV screening cutoff) on 4 vCPUs (AMD EPYC), summing to 88 s.", "G₀W₀@r²SCAN quasiparticle energies with their ground state, 2 runs (13 atoms): 15 s (48 k-points, 428 bands, 100 eV screening cutoff) and 35 s (6 k-points, 1,619 bands, 260 eV screening cutoff) on 16 vCPUs (AMD EPYC).", "r²SCAN single point with band energies (13 atoms, 60 k-points, bands at 15 k-points): 8 s on 4 vCPUs (AMD EPYC).", "r²SCAN+SOC single point with band energies (13 atoms, 60 k-points, with a search for the band edges over many further k-points): 11 s on 16 vCPUs (AMD EPYC).", "Together these used 23 vCPU-minutes."]}}